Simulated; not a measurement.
{"formula": "Ca3Mn3N5", "space_group": "P-1", "property": "refractive index and optical absorption", "method": {"name": "r²SCAN by independent particles, moved to HSE06's gap, without excitons, local fields, phonons or spin–orbit coupling", "program": "dft", "known_error": "We have no test on magnets, and in our tests on 54 other crystals with direct gaps over 1.2 eV, it missed the refractive index measured below the gap by 3% on average."}, "notes": ["HSE06 can hold up moments and open a false gap in a compound that is really a metal, as many with one d electron or a mixed valence are.", "The onsets share the error of HSE06's gap. In our tests on 44 magnetic insulators of 3d metals, HSE06 missed the measured gap, mostly an edge of absorption, by 0.7 eV on average, and was usually too wide.", "The remaining notes are on the crystal's structure and ground state.", "r²SCAN can choose the wrong magnetic order, or give one to a crystal that really has none."], "caution": "Some of these results are doubtful; see the notes after them.", "structure": {"cell": {"a": 5.728, "b": 6.802, "c": 8.322, "alpha": 106.87, "beta": 106.35, "gamma": 93.78}, "sites": [["Ca", "2i", 0.1457, 0.1793, 0.2002], ["Ca", "2i", 0.1651, 0.3735, 0.8798], ["Ca", "2i", 0.3047, 0.9062, 0.5935], ["Mn", "2i", 0.2042, 0.4521, 0.5691], ["Mn", "2i", 0.3839, 0.6374, 0.2783], ["Mn", "2i", 0.4022, 0.8206, 0.9699], ["N", "2i", 0.1085, 0.553, 0.373], ["N", "2i", 0.2085, 0.7251, 0.0734], ["N", "2i", 0.279, 0.0278, 0.8917], ["N", "2i", 0.3371, 0.2019, 0.5029], ["N", "2i", 0.4488, 0.6075, 0.7992]], "relaxed_in": "r²SCAN", "starting_structure": "a calculated one from the Materials Project"}, "values": {"refractive_index_at_long_wavelengths": 3.31, "electronic_permittivity": 11.0, "refractive_index_at_589_nm": 2.82, "refractive_index_at_589_nm_by_polarisation": {"at 59° from b": 1.89, "at 30° from a": 3.05, "at 28° from c": 3.56}, "birefringence_at_long_wavelengths": 0.504, "birefringence_at_589_nm": 1.664, "abbe_number": null, "onset_of_direct_absorption_at_1_per_μm_eV": 1.35, "onset_above_band_gap_eV": 0.05, "onset_of_direct_absorption_at_10_per_μm_eV": 1.41, "direct_absorption_at_589_nm_per_μm": 24, "efficiency_of_an_ideal_solar_cell_0.5_μm_thick_by_direct_absorption_percent": 31.9}, "ground_state": {"method": "r²SCAN", "program": "dft", "energy_above_hull_meV_per_atom": 47, "magnetic_order": "antiferromagnetic"}, "notes_on_the_results": {"notes": ["Every transition is moved up by 1.01 eV, which makes the least direct gap 1.35 eV, as in HSE06. The band gap in HSE06 is 1.29 eV, and without phonons nothing is absorbed between the two.", "The transition across r²SCAN's least direct gap is weak: its Kane energy 2|p|²/m is 0.04 eV, as a mean over polarisations. No transition at that point up to 3.0 eV higher has a mean Kane energy of 1 eV. But absorption is strong just above that gap, so the transition across the least direct gap doesn't describe the edge.", "The polarisations' onsets lie close together: their spread, from where one reaches 1 per μm to where all do, is 0.01 eV.", "Up to 8 eV, the mean ε₂, smoothed, has peaks of 11 at 1.8 eV and 8.7 at 3.1 eV.", "Light of 589 nm lies above the direct gap, so the index there is the real part of a complex one, which we haven't tested and which can change fast with the wavelength. The mean index doesn't rise from 656 nm to 486, where it is 3.30 and 2.94, so it has no Abbe number.", "Sunlight (AM1.5G) offers 36.0 mA/cm² above the band gap of 1.29 eV, of which a film 500 nm thick on a mirror, with no reflection at its front, absorbs 34.8 by direct transitions. With only the radiative loss of a perfect absorber with that gap, a film's efficiency would be 31.9%. That is as uncertain as the absorption near the edge.", "The shift exceeds the gap that it corrects, so the strength of the absorption near the edge is uncertain. Where that absorption is strong, the index is uncertain too, even at long wavelengths. In a magnet one shift for all transitions is crude, and those within an ion's own shell, which colour many such crystals, are missing.", "The remaining notes are on the crystal's structure and ground state.", "Calculated moments can open a gap as narrow as this crystal's in one that is really a metal, as r²SCAN's do in TaSe₂, though a real gap may also be wider."]}, "run_times": {"this_property": ["HSE06 single point with band energies (44 atoms, 18 k-points, bands at 9 k-points, spin-polarised): 3.1 min on 32 vCPUs (AMD EPYC).", "r²SCAN single point with independent-particle optics, 2 runs (44 atoms, 96 k-points, spin-polarised): 3.3 min (1 k-point for the optics, 170 empty bands) and 2.7 h (248 empty bands) on 16 vCPUs (AMD EPYC).", "Together these used 45 vCPU-hours."]}}